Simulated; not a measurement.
{"formula": "Be2C", "space_group": "Fm-3m", "property": "point defect", "of": {"defect": "Mg on Be's site"}, "method": {"name": "r²SCAN supercell at one k-point, searched from several starting structures in PBEsol, corrected for its size, and set against HSE06's band edges", "program": "VASP 6.6.1, with our DFT code for the band edges and the permittivity, and pydefect 0.10.1 for the correction"}, "notes": ["Aligned by the mean electrostatic potential, HSE06's valence-band top lies 0.45 eV below r²SCAN's, and its conduction-band bottom 0.06 eV below r²SCAN's, whose gap is 1.52 eV with the supercell's settings. Unless it is said below, a deep level stays put while those edges move, so its depth changes by that edge's shift.", "An electron that might trap itself beside it wasn't sought. Only the nearest neighbours are listed, so longer bonds may be left out.", "The remaining notes are on the crystal's structure and ground state.", "The gap in r²SCAN is typically 20 to 30% too narrow, by our tests."], "structure": {"cell": {"a": 4.321}, "sites": [["Be", "8c", 0.25, 0.25, 0.25], ["C", "4a", 0, 0, 0]], "relaxed_in": "r²SCAN", "starting_structure": "a measured one from the Crystallography Open Database"}, "values": {"host_band_gap_eV": 1.91, "stable_charges": [0], "transition_levels": [], "formation_energy_with_fermi_level_at_valence_band_top_eV": {"0": 2.45}, "formation_energy_with_fermi_level_in_mid_gap_eV": 2.45, "growth_for_these_energies": {"favours_the_defect": "most", "chemical_potentials_from_elements_at_0_K_eV": {"Mg": 0.0, "Be": -0.43}, "in_equilibrium_with": ["elemental C", "elemental Mg"]}}, "ground_state": {"method": "r²SCAN", "program": "our DFT code", "energy_above_hull_meV_per_atom": 0, "magnetic_order": "none"}, "notes_on_the_results": {"notes": ["Charges from +2 to −2 were calculated, in a supercell of 108 atoms whose images lie 9.7 Å apart. There, at one mean-value k-point, away from Γ, VASP relaxed 15 defect structures with PBEsol, and then, with r²SCAN, the best at each charge that the defect held. A relaxation stops, often at its first step in the second functional, once it is predicted to gain under 4 meV more in the first or 8 meV in the second, and that gain is counted. One that runs out of steps may have up to 50 meV left. The size correction (after Kumagai and Oba) uses a static permittivity of 14.5.", "The defect is neutral at every Fermi level, with no level in the gap.", "At a charge of 0, it has 4 C at 2.00 Å and 6 Be at 2.26 Å, where Be had 4 C at 1.87 Å and 6 Be at 2.16 Å."], "on_the_method": {"known_error": "This sort of defect wasn't checked systematically, but donors' levels deeper than 0.1 eV were 0.4 eV from measured ones on average, and anion vacancies' 0.6 eV; formation energies were 0.5 eV off for Schottky and Frenkel pairs, nearly all in halides, and a like calculation of neutral oxygen vacancies was 0.8 eV off."}}, "run_times": {"this_property": ["Our DFT code, r²SCAN single point (3 atoms, 432 k-points): 4 s on 4 vCPUs (AMD EPYC).", "Our DFT code, HSE06 single point with band energies (3 atoms, 432 k-points, bands at 1 k-point): 5 s on 16 vCPUs (AMD EPYC).", "Our DFT code, r²SCAN single point with band energies (3 atoms, 10×10×10 k-mesh, bands at 4 k-points): 4 s on 4 vCPUs (AMD EPYC).", "Our DFT code, r²SCAN DFPT Γ-point phonons, permittivity and Born charges with their ground state (3 atoms, 432 k-points, further k-points of its own for the field's response): 6 s on 4 vCPUs (AMD EPYC).", "pydefect, finite-size charge corrections, 12 runs: 2 to 4 s each on 4 vCPUs, summing to 28 s.", "Its runs, timed or not, include those on the perfect crystal, and any on an element, but not those behind its hull of competing phases."]}}